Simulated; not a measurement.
{"formula": "ScIr7", "space_group": "Fm-3m", "property": "Mössbauer parameters", "of": {"nucleus": "193Ir"}, "method": {"name": "r²SCAN", "program": "dft", "known_error": "These runs use's own PAW data, which differ from the ground state's."}, "notes": ["Spin–orbit coupling is left out, which can move the gradients at and beside Ir. In our tests it moved some heavy elements' by next to nothing, and Bi's in Bi₂Se₃ by over half.", "Where the asymmetry is near 1, the signs and Vzz's axis say little.", "The line was fitted to shifts from −2.26 to +0.26 mm/s, so one outside that range may be further off."], "caution": "Some of these results are doubtful; see the notes after them.", "structure": {"cell": {"a": 7.748}, "sites": [["Sc", "4a", 0, 0, 0], ["Ir", "4b", 0.5, 0.5, 0.5], ["Ir", "24d", 0, 0.25, 0.25]], "relaxed_in": "r²SCAN", "starting_structure": "a calculated one from the Alexandria database"}, "values": {"sites": {"Ir1": {"isomer_shift_mm_per_s": 0.04, "quadrupole_splitting_mm_per_s": 0}, "Ir2": {"isomer_shift_mm_per_s": 0.31, "quadrupole_splitting_mm_per_s": -0.93, "Vzz_1e21_V_per_m2": -5.44, "asymmetry": 0.82, "Vzz_axis": "along ⟨100⟩"}}, "mean_isomer_shift_mm_per_s": 0.27}, "ground_state": {"method": "r²SCAN", "program": "dft", "energy_above_hull_meV_per_atom": 0, "magnetic_order": "none"}, "notes_on_the_results": {"notes": ["The parameters are for atoms at rest. Velocities are for the γ ray of 73 keV. The splitting has the sign of eQVzz, for the ground level's tabulated quadrupole moment Q of +751 mb (Stone, IAEA, INDC(NDS)-0833, 2021). A site's number counts its element's sites in the structure's order.", "At Ir2, a coarser mesh of k-points changes the quadrupole splitting by 0.06 mm/s.", "By Löwdin's projections in the DFT code, Ir1's d orbitals hold 7.83 electrons; Ir2's d orbitals hold 7.92 electrons, and dxy + dx²−y² − (dxz + dyz)/2 − dz² is +0.08, with z along the axis of Vzz. These counts move charge from anions to cations, so they compare only between sites with like neighbours, and to about 0.03 electron. A positive imbalance makes Vzz more positive, but uneven p orbitals, which aren't counted, often outweigh it.", "The isomer shift is against Ir metal, from the density at the nucleus by a straight line that is fitted to the measured shifts of 7 sites. So few sites make the known error itself unsure, and five of them are complex ions, which we calculated in salts of our own choice."]}, "run_times": {"this_property": ["r²SCAN single point with electric field gradients (8 atoms, 15×15×15 k-mesh): 17 s on 4 vCPUs (Intel Xeon).", "r²SCAN single point with electric field gradients on a coarser k-mesh as a check (8 atoms, 12×12×12 k-mesh): 12 s on 4 vCPUs (Intel Xeon).", "r²SCAN single point (8 atoms, 9×9×9 k-mesh): 12 s on 4 vCPUs (AMD EPYC).", "Together these used 2.7 vCPU-minutes."]}}